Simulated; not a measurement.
{"formula": "ZrIr3", "space_group": "Pm-3m", "property": "relaxed structure and formation energy", "method": {"name": "r²SCAN", "program": "dft", "known_error": "On alloys and other crystals with few anions or none in our tests, it missed measured formation enthalpies by 0.05 eV per atom and volumes by 1.5% on average."}, "notes": ["A learned potential took the relaxation's first steps, and DFT finished it. No distortion of lower symmetry was looked for, except any that an order of spins or orbitals brings, so the crystal may be unstable against one.", "The values with spin–orbit coupling rest on a further run, with no atom moved. All the others leave it out.", "The hull is built from a list of measured and predicted phases of these elements, in the same method. Most of those were relaxed by a learned potential and then loosely by DFT, which in a few left the potential's cell as it was.", "In our tests the cohesive energies of 22 transition metals missed by 0.4 eV per atom on average, and a compound carries its elements' errors in proportion.", "The states at the Fermi level are averaged over about 0.1 eV.", "The formation energy is relative to ω-Zr (lower in r²SCAN than its usual form) and fcc Ir.", "Our list of phases has no other structure of this formula, so none was compared."], "structure": {"cell": {"a": 3.955}, "sites": [["Zr", "1a", 0, 0, 0], ["Ir", "3c", 0, 0.5, 0.5]], "relaxed_in": "r²SCAN", "before_relaxation": {"source": "a measured one from the Crystallography Open Database", "space_group": "Pm-3m", "cell": {"a": 3.94}, "sites": [["Zr", "1a", 0, 0, 0], ["Ir", "3c", 0, 0.5, 0.5]]}}, "values": {"formation_energy_eV_per_atom": -0.802, "energy_above_hull_meV_per_atom": 0, "cohesive_energy_eV_per_atom": 7.57, "band_gap_eV": 0.0, "states_at_fermi_level_per_eV_per_atom": 0.63, "unenhanced_sommerfeld_coefficient_mJ_per_K2_per_mol_of_atoms": 1.48, "density_g_per_cm3": 17.92, "volume_Å3_per_atom": 15.47, "magnetic_order": "none", "formation_energy_with_spin_orbit_eV_per_atom": -0.793, "band_gap_with_spin_orbit_eV": 0.0, "states_at_fermi_level_with_spin_orbit_per_eV_per_atom": 0.65, "dimensions_of_bonding": 3, "is_polar": false, "nearest_neighbours_Å": {"Zr–Ir": 2.8}, "neighbours": {"Zr": "12 Ir at 2.80 Å [cuboctahedron]", "Ir": "4 Zr at 2.80 Å and 8 Ir at 2.80 Å [cuboctahedron]"}, "shortest_distances_of_other_pairs_Å": {"Zr–Zr": 3.96}, "lowest_mixture_of_other_formulas": [{"formula": "ZrIr2", "space_group": "I4_1/amd", "share_of_atoms": 0.6, "formation_energy_eV_per_atom": -0.863, "structure_is_from": "Alexandria"}, {"formula": "ZrIr7", "space_group": "Fm-3m", "share_of_atoms": 0.4, "formation_energy_eV_per_atom": -0.387, "structure_is_from": "Alexandria"}], "energy_above_that_mixture_meV_per_atom": -129}, "measured": ["Measured at an unlisted temperature: a = 3.940 Å (Izvestiya Akademii Nauk SSSR, Metally, page 237, 1980; COD 1523584). The relaxed volume is 1.1% larger.", "Measured: volume 15.29 Å³/atom (diffraction).", "Measured: volume 15.33 Å³/atom (diffraction)."], "notes_on_the_results": {"notes": ["The relaxed crystal is itself among the listed phases, one from the Materials Project, and the Materials Project or the COD lists a sample in its space group.", "No lower state came from starting with parallel or opposed spins."]}, "run_times": {"relaxation_and_ground_state": ["r²SCAN single point, 10 runs: from 1 s (4 atoms, 500 k-points, light settings) to 14 s (8 atoms, 7×7×7 k-mesh, spin-polarised, light settings) on 4 vCPUs, summing to 59 s.", "r²SCAN single point (8 atoms, 432 k-points, spin-polarised, light settings): 4 s on one H100 GPU.", "r²SCAN relaxation, 2 runs (4 atoms, 4 steps): 7 s (686 k-points) and 15 s (3,456 k-points) on 4 vCPUs (Intel Xeon).", "r²SCAN single point with band energies (4 atoms, 686 k-points, bands at 140 k-points): 5 s on 4 vCPUs (Intel Xeon).", "r²SCAN single point with density of states (4 atoms, 2,916 k-points): 11 s on 4 vCPUs (Intel Xeon Platinum 8375C).", "r²SCAN+SOC single point with density of states (4 atoms, 2,916 k-points): 51 s on 4 vCPUs (Intel Xeon 6975P-C).", "Together these used 9.9 vCPU-minutes and 4 s of an H100."]}}